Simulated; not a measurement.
{"subject": "Si₃Ge with Bi on 2.08% of the Si sites (7.5×10²⁰ cm⁻³)", "series": ["Dopants on 2.08% of the Si sites of Si₃Ge (7.5×10²⁰ cm⁻³)", "Bi on Si in Si₃Ge"], "host": {"name": "Si₃Ge", "space_group": "P-4m2", "conventional_vectors_ang": {"a": [0.0, -3.886, 0.0], "b": [3.886, 0.0, 0.0], "c": [0.0, 0.0, 5.493]}, "about": "Its lattice was relaxed beforehand in our DFT code, with r²SCAN. It's an ordered model of an alloy whose real crystals are usually disordered.", "conduction_edge_at": "M", "valence_edge_at": "Γ"}, "cell": {"about": "One neutral dopant in a periodic cell with the undoped lattice, so the dopants form an ordered array, all of them substitutional, with no pairs, clusters or compensating defects. It doesn't show whether so much can be dissolved, or how much of it would be active in a real sample. In particular, one neutral dopant can't form a negative DX centre by taking another's electron.", "formula": "Ge16Si47Bi", "nearest_dopants_apart_ang": 11.0, "vectors_ang": [[0.0, 0.0, -10.985], [7.771, 7.771, 5.493], [7.771, -7.771, -5.493]]}, "structure": {"method": "r²SCAN in VASP 6.6.1 (our patched build), on a k-mesh of 3×3×3, through Γ, with our own optimiser. PBEsol first relaxed 12 starts with no symmetry in a cell of 64 atoms: the dopant on each of the 2 distinct sites, and on the best one or two, with its neighbours moved out or in, with a bond broken in either of two ways, and shaken. r²SCAN then relaxed the lowest few there, each with the symmetry that it nearly had, and the best once more with no symmetry and a bond stretched. A form with less symmetry is taken only if it's lower by about 0.03 eV. In r²SCAN, a dopant whose valence differs from the replaced atom's began with a moment, and unless one is given lost it, or was lower without it. A hybrid's own relaxation, which wasn't run, might trap a carrier that this leaves free.", "site": "Si 2g, beside 2 Si and 2 Ge", "point_group": "mm2", "keeps_the_site's_symmetry": true, "dopant's_move_ang": 0.01, "bonds_ang": ["Si 2.633", "Si 2.633", "Ge 2.671", "Ge 2.671"], "the_replaced_atom's_bonds_ang": ["Si 2.362", "Si 2.362", "Ge 2.396", "Ge 2.396"], "atoms_near_the_dopant_ang": ["Bi 0.000 0.000 0.000", "Si 2.159 0.000 1.508", "Si -2.159 0.000 1.508", "Ge 0.000 -2.169 -1.559", "Ge 0.000 2.169 -1.558", "Si 1.966 -1.973 2.747", "Si -1.966 -1.973 2.747", "Si -1.966 1.973 2.747", "Si 1.966 1.973 2.747", "Si 0.000 3.935 0.030", "Si 0.000 -3.935 0.030", "Si 3.941 0.000 0.002", "Si -3.941 0.000 0.002", "Si 1.982 -1.962 -2.848", "Si -1.982 -1.962 -2.848", "Si -1.982 1.961 -2.848", "Si 1.982 1.961 -2.848"], "other_forms": [{"energy_over_it_eV": 0.14, "site": "Si 1c, beside 4 Si", "point_group": "-42m", "keeps_the_site's_symmetry": true, "dopant's_move_ang": 0.0, "bonds_ang": ["Si 2.632", "Si 2.632", "Si 2.632", "Si 2.632"]}], "notes": ["Another site or form lies close, and the other methods might prefer it."]}, "lattice_strain": {"method": "r²SCAN in VASP 6.6.1 (our patched build): the doped cell's stress, less the undoped cell's and corrected for the plane waves' cutoff and the forces left on its atoms, over the host's stiffness. This is the strain that would free the cell, to first order, averaged over the dopant's orientations. It includes the free carriers' own effect. The bands below are at the undoped lattice, and the gap's further change is the undoped host's under this strain, in r²SCAN.", "known_error": "Against measured lattices, for 17 dopants in Si, Ge, diamond, GaAs, GaSb and two oxides, the median error in the strain over the dopants' density was 0.25 Å³, or 9%, with every sign right, which passed our check. In those oxides, Nb's in SrTiO₃ was 1% too large, and Sn's in In₂O₃ 37% too small. It has no layered host. ", "mean_linear_strain_percent": 0.361, "by_axis_percent": {"across c": 0.32, "along c": 0.443}, "linear_strain_over_the_dopants'_density_ang3": 4.79, "gap's_further_change_eV": 0.015}, "bands": {"method": "Each method is a self-consistent run in VASP 6.6.1 (our patched build) on the structure above, with a Gaussian smearing of 0.08 eV and no spin–orbit coupling. Our own script unfolds its orbitals by projecting them on the host's Bloch states. A doped cell's band edge is where most of the weight of the host's edge state has gone, so the dopant's own states may lie in the gap beyond it. Where the dopant splits degenerate states, an edge or valley is the mean of those that fold onto one k-point of the cell. Changes are from the same cell with no dopant, and an edge's own shift is against the mean potential at the cores of the host's atoms beyond the dopant's neighbours. A share on an atom is that of the weight within all the atoms' spheres. Carriers count as free where over half of their orbital (or 35%, if that gives a whole number of them) lies on the host's few states nearest the edge, or nearly all on its nearest dozen, and the edge itself holds some. Two filled orbitals that share one such state evenly count as one. The plane waves reach 330 eV, with the PAW files Bi_d_GW, Ge_GW and Si_GW. The undoped host's Fermi surface for that many carriers comes from fine k-meshes of its primitive cell, in the same method, at 0 K, and gives the rigid bands' values. The unfolded band's shift and slope at 2 pairs of k-points then give the values with the dopant, and those with the same carriers in a uniform background in its place. Those points lie away from the array's Bragg planes, on HSE06's surface for the nearest of 0.5, 1, 2 or 3 carriers in the cell. An ordered array also slows an orbital just by mixing in the host's states that it folds nearby, as a random alloy wouldn't. So the slope is divided by that which the same mixture of up to 14 of the nearest would have in the rigid bands. The Fermi level and the edges keep the array's repulsion between those states, except among nearly level ones, whose mean is taken. The optical mass is ne²/ε₀ωp², with ωp unscreened, so a measured plasma edge lies lower by about √ε∞. It has no enhancement by phonons. None of these functionals has the carriers' dynamical screening, which narrows a real doped crystal's gap, and only the hybrid has part of their exchange. The array folds host states near the conduction edge onto each other, and the dopant's self-consistent potential mixes them. The scattering potential is the root-mean-square matrix element between those that first become nearly level, about 0.21 eV from the edge and 0.57 Å⁻¹ apart, times the cell's volume. Where a second band is nearly level at the same wavevector, the mean includes the element with it too, which may be zero by symmetry. In the Born approximation the rate of scattering between them goes as its square. It isn't a mobility, and says nothing of scattering between other states. It's left out where the dopant mixes them strongly with further levels.", "known_error": "The masses missed our check against measured plasma energies: for 10 pairs of host and dopant, HSE06's median error was 32%, and the meta-GGAs' 19 to 34%. In HSE06, Mo in In₂O₃ got no mass, and counts as a miss. P in Ge was within 1%, Sn in In₂O₃ about 10% too light, C in GaAs 45% too heavy, and Nb in SrTiO₃ 65% too light. Two labs' masses for Al in ZnO themselves differ by a factor of 1.8. The rise of the absorption edge, or of the Fermi level over the valence edge, missed our check: for 10 donors in oxides and GaN, HSE06's was always above the measured one, by a median of 0.24 eV, or 82%, and the meta-GGAs' by 0.23 to 0.29 eV. It had the right order in 39 of the 41 pairs of one lab's samples that differ by over 0.05 eV. The gap's narrowing by carriers missed our check: for Si in β-Ga₂O₃ and Zn in GaAs, HSE06 gave only about 12% of that inferred from measurements, and the meta-GGAs about 5%. In our tests on F in ZnO and Al in Si, a cutoff of 620 eV with finer grids moved the meta-GGAs' change of gap, Fermi level and mass by at most 1%. For Al in 54 atoms of Si, a finer k-mesh moved HSE06's by 3%, 1% and under 1%. The array's shape matters. For 147 dopants in two shapes of cell, scaled to one concentration, r²SCAN's change of gap differed by a median of 0.012 eV (28% of it), and for one in ten by over 0.04 eV, or more than its own size. Between two shapes of cell, for 120 donors and acceptors in r²SCAN, the dopant's effect on the Fermi level differed by a median of 0.006 eV (2% of its depth), and for one in ten by over 0.04 eV (9%). Its effect on the mass differed by under 4% of the mass for nine in ten. ", "HSE06, a screened hybrid": {"k_mesh": "2×2×2, shifted off Γ", "spin": "It was run without spin.", "outcome": "Each dopant gives 1 free electron to the host's conduction band, or 7.5×10²⁰ cm⁻³.", "undoped_gap_eV": 0.908, "gap_change_eV": -0.029, "conduction_edge": {"shift_eV": -0.054, "weight_kept_percent": 98, "on_the_dopant_percent": 1.9}, "valence_edge": {"shift_eV": -0.025, "weight_kept_percent": 98, "on_the_dopant_percent": 2.8}, "next_valleys": [{"band": "conduction", "at": "0.33 of the way from Γ to Z", "from_the_edge_when_undoped_eV": 0.179, "change_eV": -0.062}], "free_electrons": {"with_the_dopant": {"fermi_level_above_the_conduction_edge_eV": 0.336, "fermi_level_above_the_valence_edge_eV": 1.214, "optical_mass_in_electron_masses": 0.43, "unscreened_plasma_energy_eV": 1.56}, "undoped_in_a_uniform_background": {"gap_change_eV": -0.038, "fermi_level_above_the_conduction_edge_eV": 0.409, "optical_mass_in_electron_masses": 0.426, "unscreened_plasma_energy_eV": 1.56}, "undoped_with_rigid_bands": {"fermi_level_above_the_conduction_edge_eV": 0.404, "optical_mass_in_electron_masses": 0.431, "optical_mass_by_axis": {"across c": 0.441, "along c": 0.413}, "unscreened_plasma_energy_eV": 1.55, "states_at_the_fermi_level_per_eV_cm3": 4.1e+21}}, "band_at_the_fermi_surface": {"slope_over_the_undoped_band's": 1.0, "at_each_pair_of_k_points": [1.0, 1.0], "with_only_the_seven_nearest_put_down_to_the_array": 0.99, "with_the_array's_own_slowing": 0.94, "weight_kept_percent": 88, "on_the_dopant_percent": 7.0, "mostly_in_its_shell": "s", "on_the_replaced_atom_when_undoped_percent": 1.5}, "scattering_potential_for_electrons_eV_ang3": 49.0}, "r²SCAN, a meta-GGA": {"k_mesh": "6×6×6, shifted off Γ", "spin": "It was run without spin.", "outcome": "Each dopant gives 1 free electron to the host's conduction band, or 7.5×10²⁰ cm⁻³.", "undoped_gap_eV": 0.553, "gap_change_eV": -0.003, "conduction_edge": {"shift_eV": -0.034, "weight_kept_percent": 98, "on_the_dopant_percent": 1.8}, "valence_edge": {"shift_eV": -0.031, "weight_kept_percent": 98, "on_the_dopant_percent": 2.7}, "next_valleys": [{"band": "conduction", "at": "0.33 of the way from Γ to Z", "from_the_edge_when_undoped_eV": 0.189, "change_eV": -0.049}], "free_electrons": {"with_the_dopant": {"fermi_level_above_the_conduction_edge_eV": 0.345, "fermi_level_above_the_valence_edge_eV": 0.895, "optical_mass_in_electron_masses": 0.447, "unscreened_plasma_energy_eV": 1.52}, "undoped_in_a_uniform_background": {"gap_change_eV": -0.001, "fermi_level_above_the_conduction_edge_eV": 0.397, "optical_mass_in_electron_masses": 0.442, "unscreened_plasma_energy_eV": 1.53}, "undoped_with_rigid_bands": {"fermi_level_above_the_conduction_edge_eV": 0.403, "optical_mass_in_electron_masses": 0.442, "optical_mass_by_axis": {"across c": 0.451, "along c": 0.425}, "unscreened_plasma_energy_eV": 1.53, "states_at_the_fermi_level_per_eV_cm3": 4.2e+21}, "rigid_bands'_change_with_spin_orbit_coupling": {"fermi_level's_depth_eV": 0.0, "optical_mass_percent": 0}}, "band_at_the_fermi_surface": {"slope_over_the_undoped_band's": 0.99, "at_each_pair_of_k_points": [0.99, 0.99], "with_only_the_seven_nearest_put_down_to_the_array": 0.98, "with_the_array's_own_slowing": 0.92, "weight_kept_percent": 87, "on_the_dopant_percent": 6.7, "mostly_in_its_shell": "s", "on_the_replaced_atom_when_undoped_percent": 1.5}, "scattering_potential_for_electrons_eV_ang3": 48.0}, "TASK, a meta-GGA made for band gaps": {"k_mesh": "6×6×6, shifted off Γ", "spin": "It was run without spin.", "outcome": "Each dopant gives 1 free electron to the host's conduction band, or 7.5×10²⁰ cm⁻³.", "undoped_gap_eV": 0.757, "gap_change_eV": -0.021, "conduction_edge": {"shift_eV": -0.052, "weight_kept_percent": 98, "on_the_dopant_percent": 1.7}, "valence_edge": {"shift_eV": -0.031, "weight_kept_percent": 98, "on_the_dopant_percent": 2.8}, "next_valleys": [{"band": "conduction", "at": "0.33 of the way from Γ to Z", "from_the_edge_when_undoped_eV": 0.254, "change_eV": -0.059}], "free_electrons": {"with_the_dopant": {"fermi_level_above_the_conduction_edge_eV": 0.385, "fermi_level_above_the_valence_edge_eV": 1.121, "optical_mass_in_electron_masses": 0.44, "unscreened_plasma_energy_eV": 1.54}, "undoped_in_a_uniform_background": {"gap_change_eV": -0.025, "fermi_level_above_the_conduction_edge_eV": 0.466, "optical_mass_in_electron_masses": 0.43, "unscreened_plasma_energy_eV": 1.55}, "undoped_with_rigid_bands": {"fermi_level_above_the_conduction_edge_eV": 0.456, "optical_mass_in_electron_masses": 0.431, "optical_mass_by_axis": {"across c": 0.447, "along c": 0.403}, "unscreened_plasma_energy_eV": 1.55, "states_at_the_fermi_level_per_eV_cm3": 4e+21}}, "band_at_the_fermi_surface": {"slope_over_the_undoped_band's": 0.98, "at_each_pair_of_k_points": [0.98, 0.98], "with_only_the_seven_nearest_put_down_to_the_array": 0.96, "with_the_array's_own_slowing": 0.88, "weight_kept_percent": 80, "on_the_dopant_percent": 8.5, "mostly_in_its_shell": "s", "on_the_replaced_atom_when_undoped_percent": 1.5}, "scattering_potential_for_electrons_eV_ang3": 66.0}, "LAK, a meta-GGA made for gaps and bonding": {"k_mesh": "6×6×6, shifted off Γ", "spin": "It was run without spin.", "outcome": "Each dopant gives 1 free electron to the host's conduction band, or 7.5×10²⁰ cm⁻³.", "undoped_gap_eV": 0.929, "gap_change_eV": -0.013, "conduction_edge": {"shift_eV": -0.036, "weight_kept_percent": 98, "on_the_dopant_percent": 1.9}, "valence_edge": {"shift_eV": -0.024, "weight_kept_percent": 98, "on_the_dopant_percent": 2.9}, "next_valleys": [{"band": "conduction", "at": "0.33 of the way from Γ to Z", "from_the_edge_when_undoped_eV": 0.156, "change_eV": -0.058}], "free_electrons": {"with_the_dopant": {"fermi_level_above_the_conduction_edge_eV": 0.294, "fermi_level_above_the_valence_edge_eV": 1.21, "optical_mass_in_electron_masses": 0.463, "unscreened_plasma_energy_eV": 1.5}, "undoped_in_a_uniform_background": {"gap_change_eV": 0.003, "fermi_level_above_the_conduction_edge_eV": 0.359, "optical_mass_in_electron_masses": 0.454, "unscreened_plasma_energy_eV": 1.51}, "undoped_with_rigid_bands": {"fermi_level_above_the_conduction_edge_eV": 0.365, "optical_mass_in_electron_masses": 0.454, "optical_mass_by_axis": {"across c": 0.462, "along c": 0.437}, "unscreened_plasma_energy_eV": 1.51, "states_at_the_fermi_level_per_eV_cm3": 4.4e+21}}, "band_at_the_fermi_surface": {"slope_over_the_undoped_band's": 0.98, "at_each_pair_of_k_points": [0.98, 0.98], "with_only_the_seven_nearest_put_down_to_the_array": 0.96, "with_the_array's_own_slowing": 0.89, "weight_kept_percent": 82, "on_the_dopant_percent": 8.3, "mostly_in_its_shell": "s", "on_the_replaced_atom_when_undoped_percent": 1.5}, "scattering_potential_for_electrons_eV_ang3": 55.0}, "agreement": "The methods agree on the number of free carriers. At the undoped lattice the gap narrows in HSE06, TASK and LAK, and changes by no more than 0.01 eV in r²SCAN. Against the rigid bands', the optical mass changes by no more than 8% in HSE06, r²SCAN, TASK and LAK."}, "run_times": ["PBEsol relaxation of a doped cell in VASP, 12 runs (64 atoms): 245 to 478 s each on 8 vCPUs (AMD EPYC, Intel Xeon).", "r²SCAN relaxation of a doped cell in VASP, 2 runs (64 atoms): 1,061 to 1,291 s each on 32 vCPUs (AMD EPYC).", "r²SCAN relaxation of a doped cell in VASP (64 atoms): 567 s on 16 vCPUs (Intel Xeon).", "r²SCAN bands of the doped cell in VASP (64 atoms): 2,164 s on 32 vCPUs (AMD EPYC).", "r²SCAN stress of the doped cell in VASP (64 atoms): 2,966 s on 32 vCPUs (AMD EPYC).", "r²SCAN stress of the undoped cell in VASP (64 atoms): 1,461 s on 32 vCPUs (AMD EPYC).", "r²SCAN bands of the undoped cell in VASP (64 atoms): 530 s on 32 vCPUs (Intel Xeon).", "r²SCAN bands of the undoped cell with carriers in a uniform background in VASP (64 atoms): 568 s on 32 vCPUs (AMD EPYC).", "TASK bands of the doped cell in VASP (64 atoms): 939 s on 32 vCPUs (AMD EPYC).", "TASK bands of the undoped cell in VASP (64 atoms): 717 s on 32 vCPUs (Intel Xeon).", "TASK bands of the undoped cell with carriers in a uniform background in VASP (64 atoms): 790 s on 32 vCPUs (Intel Xeon).", "LAK bands of the doped cell in VASP (64 atoms): 1,085 s on 32 vCPUs (AMD EPYC).", "LAK bands of the undoped cell in VASP (64 atoms): 839 s on 32 vCPUs (Intel Xeon).", "LAK bands of the undoped cell with carriers in a uniform background in VASP (64 atoms): 668 s on 32 vCPUs (Intel Xeon).", "HSE06 bands of the doped cell in VASP (64 atoms): 1,759 s on 32 vCPUs (Intel Xeon).", "HSE06 bands of the undoped cell in VASP (64 atoms): 1,950 s on 32 vCPUs (AMD EPYC).", "HSE06 bands of the undoped cell with carriers in a uniform background in VASP (64 atoms): 1,661 s on 32 vCPUs (Intel Xeon)."]}